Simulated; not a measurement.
{"step": "Ir(acac)3* → Ir(CH3C(O)CC(CH3)O)(acac)2* + H*", "covered_by": "Si*, 4 in the cell, or 2.2 a nm²", "abbreviations": {"acac": "acetylacetonate, C5H7O2"}, "face": "Ir(211)", "about": "Part of a network of reactions for the thermal atomic layer deposition of Ir on itself. The slab was cut from the crystal at rev-vdW-DF2's lattice (a = 3.859 Å), and is 8.5 Å thick, with its lowest 50% of atoms held. It has (111) terraces three atoms wide, between (100) steps. In rev-vdW-DF2's tests of this slab with Cl, CO and an adatom, a finer k-mesh than the energies' moved an energy of adsorption by up to 0.008 eV (0.4%), a wider cell (where the site was the same) by 0.009 eV (0.5%), and more held layers by 0.02 eV (1.2%), where the percentages are of those energies' mean size.", "method": "Plane-wave PAW DFT in our DFT code. rev-vdW-DF2 made the structures and vibrations, from starts that learned potentials proposed, and r²SCAN+rVV10, optB88-vdW and RPBE are single points on those structures. optB88-vdW is close kin to rev-vdW-DF2, so their agreement shows little. RPBE has no dispersion, so it binds large fragments too weakly, to the slab and to each other. A star marks what is adsorbed. Energies are electronic, with no zero-point energy unless they say so. PET-MAD ran with D3 dispersion. The slab is Ir120, with its lowest 60 atoms held, in a cell of 1.82 nm² by 30 Å, with a dipole correction. Its k-mesh is 2×2 shifted for structures and 2×2 shifted for energies, which are extrapolated from a Gaussian smearing of 0.2 eV. Each energy had a search for lower electronic states. rev-vdW-DF2's also tested for a magnet, and the other methods have spin only where it found one. In a bond or a structure the slab's atoms are marked (s) and the layer's (l), and z is from the slab's highest atom under the layer alone. Atoms count as bonded within 1.22 times the sum of their covalent radii plus 0.1 Å, and hollows of different stacking aren't told apart. Wavenumbers are with the slab held still, so by the reduced mass the stretch of a bond to one of its atoms is too low, by up to about half where that atom is much the lighter. The layer is held still too, so the stretch of a heavy atom's bond to one of its light atoms can be several times too low. The layer serves as the surface. Its atoms stay near their places in the lowest arrangement found in which all touch the slab, and none of the slab's moves by over about 1.8 Å. Each energy is taken against that layer alone. Whatever the equation names is added to the whole layer. Whether such a layer would form, or last at a process's temperature, isn't tested here. Each reactant and product is at its lowest found, in a cell of its own with the whole layer. But Ir(acac)3* was sought by landing the free molecule, so a lower form may lie behind a barrier. A path may pass through such a form, and the values still count from the given one.", "the_layer_alone_in_rev-vdW-DF2": {"copies_by_their_bonds": {"Si to 5 Ir": 4}}, "search": "The learned potential PET-MAD began 18 scans and 40 guesses with the bonds half made, and refined the lowest. Another search began from a low pose of Ir(acac)3* that DFT had relaxed, and DFT also tried pulling that apart. DFT tried only the lowest few paths, and a lower one may exist. Moves between sites are taken to be faster than the step.", "known_errors": ["Against 15 barriers of small molecules on Ru, Rh, Ir and NiAl, derived from measurements (three are those of functionals that match molecular beams, one of them RPBE), the mean absolute error was 0.41 eV (46% of the mean size) in rev-vdW-DF2, 0.50 (55%) in r²SCAN+rVV10, 0.35 (39%) in optB88-vdW and 0.16 (18%) in RPBE. On average rev-vdW-DF2 put the 7 from the gas 0.56 eV (77%) too low, the 5 splittings on the surface 0.29 eV (31%) too low and the 3 recombinations 0.28 eV (22%) too high. In rev-vdW-DF2, 29 differences between them of over 0.2 eV (0.87 on average) were 58% off, and 86% had the right sign. So rev-vdW-DF2 missed our pass mark (0.2 eV and 25%, with differences under 50% off and 85% right in sign). RPBE met it. Trends between faces are barely tested. No measured case had a halogen, a precursor or a large ligand, or was on Mo or a silicide.", "In all 26 whole reactions that were checked against tabulated enthalpies (of metal halides, carbonyls and RuO₄), all four methods put the way from the gaseous precursor to the film too far uphill, by a mean 1.6 to 1.9 eV a molecule (47% to 57% of the mean size). Their spread doesn't show this error, and how it's shared among the steps is unknown.", "That check is of clean faces. Among spectators only two values were checked, water's binding among O on Ru and CO's barrier to burning among O on Rh (with 0.44 of a layer, against the measured 0.5), and the mean absolute error was 0.18 eV (20% of the mean size) in rev-vdW-DF2, 0.33 (37%) in r²SCAN+rVV10, 0.18 (21%) in optB88-vdW and 0.27 (30%) in RPBE. These are too few for a pass.", "A lower arrangement may exist. A fragment that is no step's reactant has seldom had such a start.", "Of 161 random states and tops on covered faces, a search twice as long from another seed found one lower by over 0.1 eV for 29 (18%), by 1.12 eV at most, and only a higher one for 25. It found one for 1 of the 2 that had none.", "In 14 random cases with no spin in the narrower cells, VASP's r²SCAN+rVV10 gave the saddles' heights over their two ends within 0.008 eV of this program's on average (1.0% of their mean size), and 0.04 eV at worst."], "outcome": "The top is a saddle that was converged on DFT's forces, with a negative curvature along its mode. DFT relaxations from its two sides gave the structures before and after it. Those could stop at 0.05 eV/Å, so either may be a shelf and no true minimum.", "top_above_the_reactants_eV": {"covered": {"rev-vdW-DF2": 0.93, "r²SCAN+rVV10": 0.88, "optB88-vdW": 1.02, "RPBE": 1.08, "range": "0.20 eV, 20% of their mean size (0.14 eV without RPBE)"}, "clean": {"rev-vdW-DF2": 0.65, "r²SCAN+rVV10": 0.43, "optB88-vdW": 0.77, "RPBE": 1.73}}, "top_above_the_free_molecule_eV": {"covered": {"rev-vdW-DF2": -1.99, "r²SCAN+rVV10": -2.84, "optB88-vdW": -1.93, "RPBE": 1.4, "range": "4.24 eV, 208% of their mean size (0.91 eV without RPBE)", "signs": "differ, but only by RPBE's"}, "clean": {"rev-vdW-DF2": -2.57, "r²SCAN+rVV10": -3.56, "optB88-vdW": -2.55, "RPBE": 1.39}}, "rise_of_the_top_from_the_clean_face_eV": {"rev-vdW-DF2": 0.58, "r²SCAN+rVV10": 0.72, "optB88-vdW": 0.62, "RPBE": 0.01, "range": "0.71 eV, 147% of their mean size (0.14 eV without RPBE)", "signs": "too near zero to tell"}, "rates": {"about": "By transition-state theory, at kT/h over the highest in free energy of the top and the two sides, with no tunnelling, diffusion or count of equivalent paths. Where two fragments meet, a constant is per site, and is to be multiplied by both coverages. The adsorbate's atoms vibrate harmonically on a rigid slab, with imaginary modes and those under 50 cm⁻¹ raised to that, which understates the entropy of what is loosely bound. They leave out the layer's own vibrations and the entropy of its arrangements. The products apart have no energy here, so no rise to them is counted.", "°C": [200, 300, 400], "forward": {"rev-vdW-DF2_zero_point_change_to_the_top_eV": -0.18, "rev-vdW-DF2_prefactor_over_the_top_at_300_°C_per_s": "7.4e+12", "log10_rate_constant_per_s": {"rev-vdW-DF2": [4.9, 6.3, 7.4], "r²SCAN+rVV10": [5.4, 6.7, 7.7], "optB88-vdW": [3.9, 5.5, 6.7], "RPBE": [3.2, 5.0, 6.2], "range": [2.2, 1.7, 1.5], "range_without_RPBE": [1.5, 1.2, 1.0]}}, "from_the_gas": {"about": "Of an ideal gas that is trapped at every collision, and then either leaves or takes this step, on 15 sites a nm².", "collisions_per_site_and_s_at_10_Pa": [3600.0, 3300.0, 3100.0], "log10_chance_per_collision": {"rev-vdW-DF2": [0.0, 0.0, 0.0], "r²SCAN+rVV10": [0.0, 0.0, 0.0], "optB88-vdW": [0.0, 0.0, 0.0], "RPBE": [-22.3, -20.0, -18.3], "range": [22.3, 20.0, 18.3], "range_without_RPBE": [0.0, 0.0, 0.0]}}}, "in_rev-vdW-DF2": {"apart": {"Ir(acac)3*": "C to 1 Ir (×3); O to 1 Ir; C to 1 Ir and 1 Si; O to 1 Si"}, "along_the_path": {"before": {"eV_against_the_top_on_the_structures_mesh": -0.46, "parting_C22–H23_Å": 1.1, "bonded": "C to 1 Ir (×4); O to 1 Si"}, "top": {"eV_against_the_top_on_the_structures_mesh": 0.0, "parting_C22–H23_Å": 1.4, "bonded": "C to 2 Ir; H to 1 Ir; C to 1 Ir (×3); O to 1 Si"}, "after": {"eV_against_the_top_on_the_structures_mesh": -0.84, "parting_C22–H23_Å": 2.71, "bonded": "C to 2 Ir; H to 1 Ir; C to 1 Ir (×3); O to 1 Si"}}, "at_the_top": {"bonds_to_the_slab_Å": {"C22–Ir(s)": [2.19, 2.4], "H23–Ir(s)": [1.71], "C24–Ir(s)": [2.11], "O29–Si(l)": [1.72], "C36–Ir(s)": [2.21], "C38–Ir(s)": [2.21]}, "own_bonds_Å": {"C2–C6": 1.5, "Ir1–O7": 2.02, "C6–O7": 1.28, "C6–C8": 1.4, "C8–C10": 1.4, "C10–C11": 1.5, "Ir1–O15": 2.0, "C10–O15": 1.29, "C16–C20": 1.5, "Ir1–O21": 2.01, "C20–O21": 1.28, "C20–C22": 1.46, "C22–H23": 1.4, "C22–C24": 1.51, "C24–C25": 1.52, "Ir1–O29": 2.08, "C24–O29": 1.49, "C30–C34": 1.5, "Ir1–O35": 2.01, "C34–O35": 1.28, "C34–C36": 1.44, "C36–C38": 1.5, "C38–C39": 1.53, "Ir1–O43": 2.03, "C38–O43": 1.34}, "bader_charge_e": -0.8, "bader_charges_e": {"Ir1": 1.56, "C2": 0.02, "C6": 0.74, "O7": -1.06, "C8": -0.05, "C10": 0.72, "C11": 0.03, "O15": -1.04, "C16": -0.01, "C20": 0.78, "O21": -1.05, "C22": -0.2, "C24": 0.28, "C25": 0.02, "O29": -1.24, "C30": 0.02, "C34": 0.75, "O35": -1.07, "C36": -0.12, "C38": 0.55, "C39": 0.02, "O43": -1.0}, "work_function_eV": {"the_layer_alone": 5.41, "with_it": 3.93}, "wavenumbers_cm-1": "668i 17 37 47 57 62 75 75 79 87 99 101 135 152 171 175 180 187 196 210 217 224 232 238 242 246 261 264 266 278 294 305 318 323 345 368 404 418 438 460 463 466 500 505 539 561 587 594 603 640 651 673 682 693 706 758 775 776 823 846 876 926 933 939 945 952 965 988 989 993 1004 1006 1007 1015 1018 1020 1045 1077 1125 1181 1193 1230 1258 1264 1304 1323 1337 1342 1350 1351 1361 1377 1379 1398 1400 1404 1405 1411 1413 1420 1421 1421 1426 1447 1454 1486 1519 1529 1801 2644 2803 2902 2931 2956 2957 2959 2977 2984 2987 3002 3011 3013 3018 3026 3038 3038 3055 3056 3111", "structure_Å": "Ir1 0.00 0.00 3.38; C2 0.60 2.87 6.50; H3 0.57 2.79 7.59; H4 1.58 3.25 6.19; H5 -0.15 3.61 6.17; C6 0.32 1.56 5.83; O7 0.43 1.59 4.55; C8 -0.01 0.43 6.60; H9 -0.04 0.57 7.68; C10 -0.32 -0.86 6.13; C11 -0.65 -1.95 7.11; H12 -0.54 -1.62 8.15; H13 0.00 -2.82 6.92; H14 -1.69 -2.28 6.95; O15 -0.37 -1.24 4.90; C16 4.09 -1.20 2.80; H17 3.99 -1.75 3.75; H18 4.98 -0.56 2.81; H19 4.22 -1.99 2.01; C20 2.84 -0.42 2.53; O21 1.90 -0.66 3.36; C22 2.78 0.56 1.46; H23 4.02 1.16 1.70; C24 1.79 1.71 1.45; C25 2.14 2.85 2.39; H26 1.40 3.66 2.31; H27 2.17 2.50 3.43; H28 3.14 3.28 2.14; O29 0.40 1.29 1.80; C30 -4.19 0.80 3.09; H31 -4.90 0.50 2.31; H32 -4.58 0.49 4.07; H33 -4.09 1.89 3.09; C34 -2.85 0.15 2.89; O35 -1.88 0.68 3.53; C36 -2.75 -1.03 2.06; H37 -3.74 -1.49 1.96; C38 -1.68 -2.08 2.14; C39 -2.06 -3.33 2.93; H40 -2.11 -3.04 4.00; H41 -1.28 -4.10 2.82; H42 -3.03 -3.74 2.62; O43 -0.41 -1.69 2.33; Ir(s) 2.46 -0.60 -0.62; Ir(s) 4.31 1.17 0.02; Ir(s) 1.90 2.12 -0.62; Si(l) -0.67 1.51 0.47; Ir(s) -2.33 -0.17 0.07; Ir(s) -1.70 -2.81 0.06"}}, "notes": ["Ir(acac)3* is taken as it lands from the gas, with no full bond from its Ir to the slab. A form with one may be much lower, and may be the one in which it lands on another face.", "In RPBE the reactant lies above the free molecule at this structure, so barriers and rates from that state mean little there."], "run_times": ["a search for a fragment's layers with the learned potential PET-MAD (163 atoms): 6,478 s on 16 vCPUs (Intel Xeon).", "anneals by molecular dynamics, and relaxations with a learned potential, and not DFT (124 atoms): 104 s on one shared H100.", "relaxations with a learned potential, and not DFT (124 atoms): 1 s on one shared H100.", "rev-vdW-DF2 relaxation of a slab in our DFT code, 4 runs (124 atoms): 180 to 210 s each on 16 vCPUs (AMD EPYC, Intel Xeon).", "rev-vdW-DF2 single point on a slab in our DFT code, with a search for lower electronic states, 3 runs (124 atoms): 75 to 836 s each on 16 vCPUs (AMD EPYC, Intel Xeon).", "a search for a fragment's poses with the learned potential PET-MAD (167 atoms): 5,680 s on 16 vCPUs (Intel Xeon).", "a search for a step's saddles with the learned potential PET-MAD, 2 runs (167 atoms): 2,137 to 3,945 s each on 16 vCPUs (AMD EPYC, Intel Xeon).", "rev-vdW-DF2 search for a saddle and its ends in our DFT code, with the learned potential PET-MAD choosing the steps, 3 runs (167 atoms): 9,612 to 14,297 s each on 16 vCPUs (AMD EPYC, Intel Xeon).", "r²SCAN+rVV10 single point on a slab in our DFT code, with a search for lower electronic states, 2 runs (124 to 167 atoms): 565 to 823 s each on 16 vCPUs (Intel Xeon).", "optB88-vdW single point on a slab in our DFT code, with a search for lower electronic states, 2 runs (124 to 167 atoms): 188 to 383 s each on 16 vCPUs (Intel Xeon).", "RPBE single point on a slab in our DFT code, with a search for lower electronic states, 2 runs (124 to 167 atoms): 79 to 161 s each on 16 vCPUs (AMD EPYC, Intel Xeon).", "a run of our DFT code that needed more memory (167 atoms): 829 s on 16 vCPUs (AMD EPYC).", "rev-vdW-DF2 single point on a slab in our DFT code, with a search for lower electronic states (167 atoms): 366 s on 32 vCPUs (AMD EPYC).", "rev-vdW-DF2 force constants of an adsorbate by finite differences in our DFT code, 8 runs (167 atoms): 1,306 to 7,703 s each on 16 vCPUs (AMD EPYC, Intel Xeon)."]}